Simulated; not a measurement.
{"formula": "MgGa2Se4", "space_group": "I-4", "property": "electric field gradients and quadrupole couplings", "method": {"name": "r²SCAN+rVV10", "program": "dft", "known_error": "In our tests on 74 crystals, 83 quadrupole couplings of various elements lay typically 10% from the measured ones, and within 25% four times in five, though small ones can be far off."}, "notes": ["The gradients are for atoms at rest. Vzz is the tensor's principal value of largest size. A coupling is the size of eQVzz/h, for the isotope's tabulated quadrupole moment Q (Stone, IAEA, INDC(NDS)-0833, 2021). A site's number counts its element's sites in the structure's order.", "The remaining notes are on the crystal's structure and ground state.", "The gap in r²SCAN+rVV10 is typically 20 to 30% too narrow, by our tests."], "caution": "The crystal's structure or ground state is in some doubt; see the notes after the results.", "values": {"sites": {"Mg": {"Vzz_1e21_V_per_m2": 0.44, "asymmetry": 0.0, "isotope": "25Mg", "quadrupole_coupling_size_MHz": 2.13, "highest_NQR_line_MHz": 0.638}, "Ga1": {"Vzz_1e21_V_per_m2": -0.33, "asymmetry": 0.0, "Vzz_axis": "along c", "isotope": "69Ga", "quadrupole_coupling_size_MHz": 1.36, "highest_NQR_line_MHz": 0.681}, "Ga2": {"Vzz_1e21_V_per_m2": 0.99, "asymmetry": 0.0, "Vzz_axis": "along c", "isotope": "69Ga", "quadrupole_coupling_size_MHz": 4.1, "highest_NQR_line_MHz": 2.05}, "Se": {"Vzz_1e21_V_per_m2": -21.1, "asymmetry": 0.76}}}, "structure": {"cell": {"a": 5.719, "c": 10.741}, "sites": [["Mg", "2a", 0, 0, 0], ["Ga", "2b", 0, 0, 0.5], ["Ga", "2c", 0, 0.5, 0.25], ["Se", "8g", 0.2308, 0.2445, 0.6357]], "relaxed_in": "r²SCAN+rVV10", "starting_structure": "a calculated one, made by putting other elements into a structure from the Materials Project or the Crystallography Open Database and relaxing it with the learned potential PET-OMat"}, "ground_state": {"method": "r²SCAN+rVV10", "program": "dft", "energy_above_hull_meV_per_atom": 0, "magnetic_order": "none"}, "notes_on_the_results": {"notes": ["By Löwdin's projections, Ga1's p orbital along the axis of Vzz holds 0.57 electrons, and the two across it 0.59 each on average; Ga2's p orbital along the axis of Vzz holds 0.60 electrons, and the two across it 0.58 each on average. These counts move charge from anions to cations, so they compare only between sites with like neighbours, and to about 0.03 electron. In our tests an imbalance of under 0.2 electron followed the gradient poorly.", "The remaining notes are on the crystal's structure and ground state.", "Learned potentials relaxed some other structures of this formula and put them higher, and DFT didn't calculate them, so one may still be lower."]}, "run_times": {"this_property": ["r²SCAN+rVV10 single point with electric field gradients (7 atoms, 245 k-points): 18 s on 4 vCPUs (AMD EPYC).", "r²SCAN+rVV10 single point (7 atoms, 245 k-points): 26 s on 4 vCPUs (AMD EPYC).", "Together these used 2.9 vCPU-minutes."]}}